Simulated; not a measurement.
{"formula": "Cs2Rb3InBr6", "space_group": "C2/m", "property": "relaxed structure and formation energy", "method": {"name": "r²SCAN+rVV10", "program": "dft"}, "notes": ["A learned potential took the relaxation's first steps, and DFT finished it. No distortion of lower symmetry was looked for, except any that an order of spins or orbitals brings, so the crystal may be unstable against one.", "The hull is built from a list of measured and predicted phases of these elements, in the same method. Most of those were relaxed by a learned potential and then loosely by DFT, which in a few left the potential's cell as it was.", "A label such as Rb1 counts that element's sites, in the structure's order.", "The formation energy is relative to bcc Cs, bcc Rb, fcc In and solid Br₂.", "Our list of phases has no other structure of this formula, so none was compared.", "The gap of a halide in r²SCAN+rVV10 is typically 25 to 35% too narrow, by our tests."], "structure": {"cell": {"a": 21.387, "b": 4.889, "c": 9.83, "beta": 103.87}, "sites": [["Cs", "4i", 0.3355, 0, 0.1704], ["Rb", "2a", 0, 0, 0], ["Rb", "4i", 0.332, 0, 0.6643], ["In", "2c", 0, 0, 0.5], ["Br", "4i", 0.1633, 0, 0.093], ["Br", "4i", 0.1628, 0, 0.5693], ["Br", "4i", 0.4949, 0, 0.7395]], "relaxed_in": "r²SCAN+rVV10", "before_relaxation": {"source": "a calculated one from the Alexandria database", "space_group": "C2/m", "cell": {"a": 21.844, "b": 5.015, "c": 10.036, "beta": 103.41}, "sites": [["Cs", "4i", 0.3351, 0, 0.1711], ["Rb", "2a", 0, 0, 0], ["Rb", "4i", 0.3336, 0, 0.6647], ["In", "2c", 0, 0, 0.5], ["Br", "4i", 0.1632, 0, 0.0913], ["Br", "4i", 0.1628, 0, 0.5706], ["Br", "4i", 0.4964, 0, 0.7386]]}}, "values": {"formation_energy_eV_per_atom": -1.764, "energy_above_hull_meV_per_atom": 45, "cohesive_energy_eV_per_atom": 3.06, "band_gap_eV": 3.54, "gap_is_direct": false, "least_direct_gap_eV": 3.62, "density_g_per_cm3": 3.72, "volume_Å3_per_atom": 41.57, "magnetic_order": "none", "dimensions_of_bonding": 3, "is_polar": false, "nearest_neighbours_Å": {"Rb–Br": 3.37, "In–Br": 3.38, "Cs–Br": 3.52}, "neighbours": {"Cs": "6 Br at 3.52 to 3.58 Å [CsBr₆ octahedron, angles 87 to 93°]", "Rb1": "6 Br (2 at 3.39 and 4 at 3.52 Å) [RbBr₆ octahedron]", "Rb2": "6 Br at 3.37 to 3.51 Å [RbBr₆ octahedron]", "In": "6 Br (2 at 3.38 and 4 at 3.41 Å) [InBr₆ octahedron, angles 86 to 94°]", "Br1": "3 Rb (1 at 3.39 and 2 at 3.40 Å) and 3 Cs (2 at 3.57 and 1 at 3.58 Å)", "Br2": "3 Rb (2 at 3.37 and 1 at 3.51 Å), 1 In at 3.38 Å and 2 Cs at 3.53 Å", "Br3": "3 Rb (1 at 3.39 and 2 at 3.52 Å), 2 In at 3.41 Å and 1 Cs at 3.52 Å"}, "lowest_mixture_of_other_formulas": [{"formula": "RbBr", "space_group": "Pm-3m", "share_of_atoms": 0.5, "formation_energy_eV_per_atom": -1.985, "structure_is_from": "the Materials Project"}, {"formula": "Cs3InBr6", "space_group": "P4_2/m", "share_of_atoms": 0.278, "formation_energy_eV_per_atom": -1.702, "structure_is_by_analogy": true}, {"formula": "CsBr", "space_group": "Pm-3m", "share_of_atoms": 0.167, "formation_energy_eV_per_atom": -2.06, "structure_is_from": "the Materials Project"}, {"formula": "In", "share_of_atoms": 0.056}], "energy_above_that_mixture_meV_per_atom": 45}, "notes_on_the_results": {"notes": ["Through its 6 Br, In shares edges with 2 In. That count leaves out Cs and Rb.", "The RbBr in the mixture lies 3 meV per atom below its usual form, which is in space group Fm-3m (COD 9009737).", "No moments survive from a start with parallel spins.", "The band gap is indirect, from a point near k = (0.95, 0.28, −0.05) to the zone-boundary point k = (0, 0, 0.5). The least direct gap lies at the zone-boundary point k = (1, 0, −0.5). Here k is in the reciprocal axes of the conventional cell."], "on_the_method": {"known_error": "On compounds with a large volume per atom in our tests, it missed measured formation enthalpies by 0.06 eV per atom and volumes by 1.7% on average. Its competing phases and elements may have used any of our builds. Put on one zero, their energies agreed within 0.13 meV per atom in nine of ten, but about one magnetic run in fifty ended in another state."}}, "run_times": {"relaxation_and_ground_state": ["The learned potential PET-MAD, first guess at the structure, which DFT may not use (12 atoms): 14 s on 4 vCPUs (AMD EPYC).", "r²SCAN+rVV10 single point (12 atoms, 24 k-points, spin-polarised): 30 s on 4 vCPUs (Intel Xeon).", "r²SCAN+rVV10 relaxation, 2 runs (12 atoms): 11 s (24 k-points, 6 steps) and 16 s (96 k-points, 2 steps) on 16 vCPUs (Intel Xeon).", "r²SCAN+rVV10 single point with band energies, 3 runs (12 atoms, 24 k-points): from 15 s (bands at 62 k-points) to 18 s (bands at 60 k-points) on 16 vCPUs (Intel Xeon), summing to 50 s.", "Together these used 23 vCPU-minutes."]}}